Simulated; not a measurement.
{"formula": "SrB2Cl8", "space_group": "C2/c", "property": "relaxed structure and formation energy", "method": {"name": "r²SCAN+rVV10", "program": "dft", "known_error": "On crystals of molecules or chains in our tests, it missed measured formation enthalpies by 0.07 eV per atom and volumes by 3% on average. Its competing phases and elements may have used any of our builds. Put on one zero, their energies agreed within 0.13 meV per atom in nine of ten, but about one magnetic run in fifty ended in another state."}, "notes": ["The hull is built from a list of measured and predicted phases of these elements, in the same method. Most of those were relaxed by a learned potential and then loosely by DFT, which in a few left the potential's cell as it was.", "A label such as Cl1 counts that element's sites, in the structure's order.", "Our list of phases has no other structure of this formula, so none was compared.", "The gap of a halide in r²SCAN+rVV10 is typically 25 to 35% too narrow, by our tests."], "structure": {"cell": {"a": 15.571, "b": 8.928, "c": 9.802, "beta": 127.92}, "sites": [["Sr", "4e", 0, 0.0402, 0.25], ["B", "8f", 0.1031, 0.2621, 0.0643], ["Cl", "8f", 0.0455, 0.1918, 0.5762], ["Cl", "8f", 0.1109, 0.4417, -0.0077], ["Cl", "8f", 0.1505, 0.2677, 0.2923], ["Cl", "8f", 0.1857, 0.118, 0.0529]], "relaxed_in": "r²SCAN+rVV10", "before_relaxation": {"source": "a calculated one from the Alexandria database", "space_group": "C2/c", "cell": {"a": 17.604, "b": 9.515, "c": 9.721, "beta": 121.74}, "sites": [["Sr", "4e", 0, 0.0321, 0.25], ["B", "8f", 0.102, 0.244, 0.0695], ["Cl", "8f", 0.0237, 0.1912, 0.5484], ["Cl", "8f", 0.1153, 0.4181, 0.0168], ["Cl", "8f", 0.142, 0.2265, 0.2899], ["Cl", "8f", 0.1613, 0.1101, 0.0173]]}}, "values": {"formation_energy_eV_per_atom": -1.616, "energy_above_hull_meV_per_atom": 37, "cohesive_energy_eV_per_atom": 3.89, "band_gap_eV": 5.99, "gap_is_direct": false, "least_direct_gap_eV": 6.05, "density_g_per_cm3": 2.43, "volume_Å3_per_atom": 24.43, "magnetic_order": "none", "dimensions_of_bonding": 1, "is_polar": false, "nearest_neighbours_Å": {"B–Cl": 1.79, "Sr–Cl": 2.93}, "neighbours": {"Sr": "8 Cl at 2.93 to 3.13 Å", "B": "4 Cl at 1.79 to 1.93 Å", "Cl1": "1 B at 1.93 Å and 2 Sr at 3.03 and 3.13 Å", "Cl2": "1 B at 1.79 Å", "Cl3": "1 B at 1.88 Å and 1 Sr at 2.93 Å", "Cl4": "1 B at 1.87 Å and 1 Sr at 2.94 Å"}, "lowest_mixture_of_other_formulas": [{"formula": "BCl3", "space_group": "P6_3/m", "share_of_atoms": 0.727, "formation_energy_eV_per_atom": -1.172, "structure_is_from": "the Materials Project"}, {"formula": "SrCl2", "space_group": "Pnma", "share_of_atoms": 0.273, "formation_energy_eV_per_atom": -2.932, "structure_is_by_analogy": true}], "energy_above_that_mixture_meV_per_atom": 37}, "notes_on_the_results": {"notes": ["DFT reaches this structure both by itself and after a learned potential has taken the relaxation's first steps. No distortion of lower symmetry was looked for, except any that an order of spins or orbitals brings, so the crystal may be unstable against one.", "Through its 8 Cl, Sr shares edges with 2 Sr and 4 B. Through its 4 Cl, B shares edges with 2 Sr.", "The strongest bonds, judged by their lengths, form chains, and the shortest contact between those is Cl–Cl at 3.28 Å.", "The formation energy is relative to fcc Sr (ferromagnetic in r²SCAN+rVV10, unlike the real metal; the moments lower that metal by about 8 meV per Sr atom), α-rhombohedral B and Cl₂ molecules.", "The SrCl₂ in the mixture lies 9 meV per atom below a measured form, which is in space group Fm-3m (COD 1541509).", "No moments survive from a start with parallel spins.", "The band gap is indirect, from the zone-boundary point k = (0.5, 0.5, 0) to a point near k = (1, 0, −0.3). The least direct gap lies at a point near k = (0.81, 0, −0.66). Here k is in the reciprocal axes of the conventional cell."]}, "run_times": {"relaxation_and_ground_state": ["The learned potential PET-MAD, first guess at the structure, which DFT may not use (22 atoms): 19 s on 4 vCPUs (Intel Xeon).", "r²SCAN+rVV10 single point, 2 runs (22 atoms, 16 k-points, spin-polarised): 5 to 11 s each on 16 vCPUs.", "r²SCAN+rVV10 relaxation, 5 runs (22 atoms): from 5 s (72 k-points, 2 steps) to 20 s (16 k-points, 8 steps) on 16 vCPUs, summing to 68 s.", "r²SCAN+rVV10 single point with band energies, 3 runs (22 atoms, 24 k-points): from 14 s (bands at 10 k-points) to 31 s (bands at 67 k-points) on 16 vCPUs (Intel Xeon), summing to 66 s.", "Together these used 41 vCPU-minutes."]}}